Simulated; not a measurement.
{"formula": "Ca2SnSbN", "space_group": "P4/mmm", "property": "electric field gradients and quadrupole couplings", "method": {"name": "r²SCAN", "program": "dft", "known_error": "In our tests on 74 crystals, 83 quadrupole couplings of various elements lay typically 10% from the measured ones, and within 25% four times in five, though small ones can be far off."}, "notes": ["The gradients are for atoms at rest. Vzz is the tensor's principal value of largest size. A coupling is the size of eQVzz/h, for the isotope's tabulated quadrupole moment Q (Stone, IAEA, INDC(NDS)-0833, 2021).", "Spin–orbit coupling is left out, which can move the gradients at and beside Sn and Sb. In our tests it moved some heavy elements' by next to nothing, and Bi's in Bi₂Se₃ by over half."], "caution": "Some of these results are doubtful; see the notes after them.", "values": {"sites": {"Ca": {"Vzz_1e21_V_per_m2": -7.3, "asymmetry": 0.12, "isotope": "43Ca", "quadrupole_coupling_size_MHz": 7.2, "highest_NQR_line_MHz": 1.54}, "Sn": {"Vzz_1e21_V_per_m2": -5.29, "asymmetry": 0.0}, "Sb": {"Vzz_1e21_V_per_m2": -21.5, "asymmetry": 0.0, "Vzz_axis": "along c", "isotope": "121Sb", "quadrupole_coupling_size_MHz": 283, "highest_NQR_line_MHz": 84.8}, "N": {"Vzz_1e21_V_per_m2": 6.81, "asymmetry": 0.0, "isotope": "14N", "quadrupole_coupling_size_MHz": 3.37, "highest_NQR_line_MHz": 2.53}}}, "structure": {"cell": {"a": 4.916, "c": 4.636}, "sites": [["Ca", "2e", 0, 0.5, 0.5], ["Sn", "1a", 0, 0, 0], ["Sb", "1c", 0.5, 0.5, 0], ["N", "1b", 0, 0, 0.5]], "relaxed_in": "r²SCAN", "starting_structure": "a calculated one from the Alexandria database"}, "ground_state": {"method": "r²SCAN", "program": "dft", "energy_above_hull_meV_per_atom": 123, "magnetic_order": "none"}, "notes_on_the_results": {"notes": ["By Löwdin's projections, Sb's p orbital along the axis of Vzz holds 1.45 electrons, and the two across it 1.20 each on average. These counts move charge from anions to cations, so they compare only between sites with like neighbours, and to about 0.03 electron. In our tests such counts followed large changes of a gradient, but not always those of about 10%.", "At Ca, Sn and N, a coarser mesh of k-points may change the gradient by up to a quarter, or by 0.04 × 10²¹ V/m² where it is small."]}, "run_times": {"this_property": ["r²SCAN single point with electric field gradients, 2 runs (5 atoms): 27 s (1,620 k-points) and 47 s (3,528 k-points) on 4 vCPUs (Intel Xeon).", "r²SCAN single point (5 atoms, 768 k-points): 19 s on 4 vCPUs (Intel Xeon).", "Together these used 6.2 vCPU-minutes."]}}